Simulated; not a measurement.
{"formula": "Fe2Pt", "space_group": "Immm", "property": "magnetic ground state among collinear orders", "method": {"name": "r²SCAN", "program": "dft", "known_error": "On metals of V to Ni other than oxides and halides in our tests, it told rightly whether a magnet has a net moment or is an antiferromagnet in 82 of 96, made strong magnets' net moments 14% too large on average, and gave moments to 13 of 22 that have no magnetic order. Its competing phases and elements may have used any of our builds. Put on one zero, their energies agreed within 0.13 meV per atom in nine of ten, but about one magnetic run in fifty ended in another state."}, "notes": ["The moments are spins alone, and a site's is that within a sphere whose radius is about 0.4 of its atom's shortest bond.", "The values with spin–orbit coupling rest on a further run, with no atom moved and the spins started along c. All the others leave it out.", "Moments that are too large can reverse the polarisation's sign, as they do in iron.", "r²SCAN puts the magnetic metals Cr, Fe and Co too low in energy beside many of their compounds, so one that has been made can seem unstable, most of all where that element is among its competing phases.", "In our tests r²SCAN made most magnetic metals' net moments too large, a few by over half. A weak moment can be several times too large, and even a large one may not be real."], "caution": "Some of these results are doubtful; see the notes after them.", "values": {"magnetic_order": "ferromagnetic", "kind_of_order_is_decided_in_this_method": true, "net_moment_μB_per_formula_unit": 6.46, "magnetisation_T": 1.88, "site_moments_μB": {"Fe": 3.13, "Pt": 0.44}, "spin_polarisation_at_fermi_level_percent": -55, "with_spin_orbit": {"sizes_of_spin_moments_μB": {"Fe": 3.12, "Pt": 0.43}, "net_spin_moment_μB_per_formula_unit": 6.43}, "without_it_on_the_same_k_points": {"sizes_of_spin_moments_μB": {"Fe": 3.13, "Pt": 0.44}, "net_spin_moment_μB_per_formula_unit": 6.45}, "list_of_orders": [{"order": "parallel spins", "energy_meV_per_magnetic_atom": 0}, {"order": "spins opposed in none of the Fe–Fe pairs at 2.55 Å, all at 3.00 Å and all at 5.69 Å", "energy_meV_per_magnetic_atom": 47}, {"order": "spins opposed in half of the Fe–Fe pairs at 2.55 Å, none at 3.00 Å and none at 5.69 Å", "energy_meV_per_magnetic_atom": 190}, {"order": "spins opposed in half of the Fe–Fe pairs at 2.55 Å, none at 3.00 Å and all at 5.69 Å", "energy_meV_per_magnetic_atom": 190}, {"order": "spins opposed in all of the Fe–Fe pairs at 2.55 Å, all at 3.00 Å and all at 5.69 Å", "energy_meV_per_magnetic_atom": 285}]}, "structure": {"cell": {"a": 2.753, "b": 3.356, "c": 8.675}, "sites": [["Fe", "4i", 0, 0, 0.3275], ["Pt", "2a", 0, 0, 0]], "relaxed_in": "r²SCAN", "starting_structure": "a calculated one from the Alexandria database"}, "ground_state": {"method": "r²SCAN", "program": "dft", "energy_above_hull_meV_per_atom": 32}, "notes_on_the_results": {"notes": ["By their coarse meshes of k-points, the list's energies can be several meV off.", "The polarisation is averaged over about 0.1 eV, and is negative since it favours the minority spin.", "This is the lowest state found from 13 collinear starts. The list's distances and energies, per Fe, are from rougher runs with fewer k-points, on the structure relaxed from parallel spins. With the two compared states relaxed and with the full k-points, the best other state lies 38 meV per Fe higher. The list leaves out further states, from +227 up."]}}